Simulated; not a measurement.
{"series": "H beside Al on the Si site of 4H-SiC in a stack of SiO₂ on the polar faces of 4H-SiC, by its depth at interface 1, the Si face, (0001), of 4H-SiC under SiO₂", "what_changes": "its depth, and with it the local bonds and strain, which differ from site to site", "about": "These values are gathered from the members' own records, and the series may have further members that aren't given here. A pair of members is compared in the methods that have both. The methods disagree on it if two put it in opposite orders, each by more than any stated margin, and it's otherwise too close to tell if one is within that margin. Signs are counted likewise. A percentage is null where the mean size is within the margin. Agreement between methods doesn't show that they're right.", "quantities": [{"quantity": "the binding energy against the free atoms or radicals, in eV, with the Fermi level at mid-gap in 4H-SiC", "methods_and_checks": ["Plane-wave PAW DFT, with waves that fade out about a cutoff of 510 eV and end at 561, the one k-point (¼, ¼, ¼) and 0.01 eV of Gaussian smearing. The meta-GGA r²SCAN and the screened hybrid HSE06 each relaxed all the atoms, at a fixed lattice. The learned potential PET-MAD proposed the forms. Each defect is in its lowest held charge, and a group such as OH is whole unless a note says otherwise. A layer's band edges are calculated apart, in the same functional on a k-mesh, and lined up by the potential at its inner atoms. They are the bulk material's, and lack a thin layer's confinement, though a monolayer's are those of the lone sheet. A crystal's have r²SCAN's shift from spin–orbit coupling, which nothing else has, and a glass's lie in the tails of its bands. Against 10 measured activation energies of H₂'s reaction with dangling bonds and of the H's loss, with zero-point terms, HSE06 was 0.35 eV off on average (16% of their size). That missed our marks, but beat predicting no change between like cases. The others' mean misses were: HISS 0.36 eV (17%), r²SCAN 0.39 eV (18%). At the Si and Ge of a channel, its barriers counted from H₂ in the gas were on average 0.33 eV too low (21%), and its energies to free an H atom 0.48 eV too high (18%). Some of the measured barriers count from H₂ dissolved in the oxide, which could move that first error by 0.1 eV (6%) either way. Those are all in Si, SiGe, SiC or SiO₂, and no other material's, passivant's or step's energy was checked. r²SCAN's anharmonic X–H stretches were on average 2.6% from 12 measured ones, some of them on free surfaces. That failed our check, as it did no better between like cases than predicting no change. Against 10 measured levels of dangling bonds at Si and SiC under SiO₂, HSE06 was 0.58 eV off on average (28% of the gap). That failed our check, as it did no better between like cases than predicting no change. On Si its +1/0 levels were on average 0.31 eV too low (28%), and its 0/−1 levels 0.13 eV too high (12%). On SiC those of a C adatom over a second-layer C, which may not be the measured centre, were 2.01 eV too high (62%). On the hollow site, which was tried afterwards, its +1/0 level was 0.43 eV too low (13%), and its 0/−1 level 0.92 eV too high (28%). Against 46 measured levels of main-group defects in bulk crystals, placed in the middle of such stacks' channels, HSE06 gave a value for 43, and was 0.13 eV off on average (7% of the gap). That missed our marks, but beat predicting no change between like cases. Against 24 measured levels of transition metals placed likewise, HSE06 was 0.18 eV off on average (13% of the gap). That passed our check. Against 9 measured levels in insulators, which are less surely assigned, HSE06 gave a value for 7, and was 0.54 eV off on average (8% of the insulator's calculated gap), mostly too low. That missed our marks, but beat predicting no change between like cases. Against 36 measured valence offsets at insulators, HSE06 was 0.73 eV off on average (36% of their size), mostly too low. That missed our marks, but beat predicting no change between like cases. HSE06's isotropic hyperfine couplings were a median of 22% from 9 measured ones. That missed our marks, but beat predicting no change between like cases. For SiO₂ on the polar faces of 4H-SiC, the HSE06 barrier for holes from 4H-SiC into amorphous SiO₂, at its (0001) face, is 0.64 eV (23%) under the median of 4 laboratories' measurements, which span 1.1 eV. For SiO₂ on the polar faces of 4H-SiC, the HSE06 barrier for electrons from the valence edge of 4H-SiC into amorphous SiO₂, at its (0001) face, is 0.72 eV (12%) under one laboratory's measurement."], "members": [{"member": "at a depth of 0.6 Å (Si177, which was bonded to three C and one O)", "note": "At mid-gap HSE06 has the charge −1 when bare, and 0 with the passivant. With the passivant: In charge 0 the atoms ended in different forms in HSE06 and r²SCAN, so part of their difference is one of structure.", "HSE06": 2.48, "HISS": 2.59, "r²SCAN": 2.42}, {"member": "at a depth of 3.2 Å (Si146, which was bonded to four C)", "note": "At mid-gap HSE06 has the charge −1 when bare, and 0 with the passivant. Bare: In HSE06's charge 0 the unpaired carrier is diffuse, with 38% of its spin near the defect and at most 14% on any atom, and the level 0/−1 lies near or past a band edge. So that may be a shallow state which this small cell confines, and whose depth it can't give.", "HSE06": 1.54, "HISS": 1.64, "r²SCAN": 1.44}, {"member": "at a depth of 5.9 Å (Si119, which was bonded to four C)", "note": "At mid-gap HSE06 has the charge −1 when bare, and 0 with the passivant.", "HSE06": 1.2, "HISS": 1.22, "r²SCAN": 1.07}], "agreement": {"margin": 0.05, "all methods": {"on_each_member's_sign": {"agree": 3, "disagree": 0}, "on_each_pair's_order": {"agree": 3, "disagree": 0}}, "HISS against HSE06": {"on_each_member's_sign": {"agree": 3, "disagree": 0}, "on_each_pair's_order": {"agree": 3, "disagree": 0}, "mean_difference": 0.0767, "mean_absolute_difference_as_percent_of_the_mean_size": 4.4, "mean_absolute_difference_in_changes_between_members_as_percent_of_their_mean_size": 7.0}, "r²SCAN against HSE06": {"on_each_member's_sign": {"agree": 3, "disagree": 0}, "on_each_pair's_order": {"agree": 3, "disagree": 0}, "mean_difference": -0.0967, "mean_absolute_difference_as_percent_of_the_mean_size": 5.6, "mean_absolute_difference_in_changes_between_members_as_percent_of_their_mean_size": 5.5}}}, {"quantity": "the energy that passivation takes up, in eV, with atoms exchanged with their elements and the Fermi level at mid-gap in 4H-SiC", "methods_and_checks": ["Plane-wave PAW DFT, with waves that fade out about a cutoff of 510 eV and end at 561, the one k-point (¼, ¼, ¼) and 0.01 eV of Gaussian smearing. The meta-GGA r²SCAN and the screened hybrid HSE06 each relaxed all the atoms, at a fixed lattice. The learned potential PET-MAD proposed the forms. Each defect is in its lowest held charge, and a group such as OH is whole unless a note says otherwise. A layer's band edges are calculated apart, in the same functional on a k-mesh, and lined up by the potential at its inner atoms. They are the bulk material's, and lack a thin layer's confinement, though a monolayer's are those of the lone sheet. A crystal's have r²SCAN's shift from spin–orbit coupling, which nothing else has, and a glass's lie in the tails of its bands. Against 10 measured activation energies of H₂'s reaction with dangling bonds and of the H's loss, with zero-point terms, HSE06 was 0.35 eV off on average (16% of their size). That missed our marks, but beat predicting no change between like cases. The others' mean misses were: HISS 0.36 eV (17%), r²SCAN 0.39 eV (18%). At the Si and Ge of a channel, its barriers counted from H₂ in the gas were on average 0.33 eV too low (21%), and its energies to free an H atom 0.48 eV too high (18%). Some of the measured barriers count from H₂ dissolved in the oxide, which could move that first error by 0.1 eV (6%) either way. Those are all in Si, SiGe, SiC or SiO₂, and no other material's, passivant's or step's energy was checked. r²SCAN's anharmonic X–H stretches were on average 2.6% from 12 measured ones, some of them on free surfaces. That failed our check, as it did no better between like cases than predicting no change. Against 10 measured levels of dangling bonds at Si and SiC under SiO₂, HSE06 was 0.58 eV off on average (28% of the gap). That failed our check, as it did no better between like cases than predicting no change. On Si its +1/0 levels were on average 0.31 eV too low (28%), and its 0/−1 levels 0.13 eV too high (12%). On SiC those of a C adatom over a second-layer C, which may not be the measured centre, were 2.01 eV too high (62%). On the hollow site, which was tried afterwards, its +1/0 level was 0.43 eV too low (13%), and its 0/−1 level 0.92 eV too high (28%). Against 46 measured levels of main-group defects in bulk crystals, placed in the middle of such stacks' channels, HSE06 gave a value for 43, and was 0.13 eV off on average (7% of the gap). That missed our marks, but beat predicting no change between like cases. Against 24 measured levels of transition metals placed likewise, HSE06 was 0.18 eV off on average (13% of the gap). That passed our check. Against 9 measured levels in insulators, which are less surely assigned, HSE06 gave a value for 7, and was 0.54 eV off on average (8% of the insulator's calculated gap), mostly too low. That missed our marks, but beat predicting no change between like cases. Against 36 measured valence offsets at insulators, HSE06 was 0.73 eV off on average (36% of their size), mostly too low. That missed our marks, but beat predicting no change between like cases. HSE06's isotropic hyperfine couplings were a median of 22% from 9 measured ones. That missed our marks, but beat predicting no change between like cases. For SiO₂ on the polar faces of 4H-SiC, the HSE06 barrier for holes from 4H-SiC into amorphous SiO₂, at its (0001) face, is 0.64 eV (23%) under the median of 4 laboratories' measurements, which span 1.1 eV. For SiO₂ on the polar faces of 4H-SiC, the HSE06 barrier for electrons from the valence edge of 4H-SiC into amorphous SiO₂, at its (0001) face, is 0.72 eV (12%) under one laboratory's measurement."], "members": [{"member": "at a depth of 0.6 Å (Si177, which was bonded to three C and one O)", "note": "At mid-gap HSE06 has the charge −1 when bare, and 0 with the passivant. With the passivant: In charge 0 the atoms ended in different forms in HSE06 and r²SCAN, so part of their difference is one of structure.", "HSE06": -0.22, "HISS": -0.33, "r²SCAN": -0.09}, {"member": "at a depth of 3.2 Å (Si146, which was bonded to four C)", "note": "At mid-gap HSE06 has the charge −1 when bare, and 0 with the passivant. Bare: In HSE06's charge 0 the unpaired carrier is diffuse, with 38% of its spin near the defect and at most 14% on any atom, and the level 0/−1 lies near or past a band edge. So that may be a shallow state which this small cell confines, and whose depth it can't give.", "HSE06": 0.73, "HISS": 0.62, "r²SCAN": 0.9}, {"member": "at a depth of 5.9 Å (Si119, which was bonded to four C)", "note": "At mid-gap HSE06 has the charge −1 when bare, and 0 with the passivant.", "HSE06": 1.06, "HISS": 1.04, "r²SCAN": 1.26}], "agreement": {"margin": 0.05, "all methods": {"on_each_member's_sign": {"agree": 3, "disagree": 0}, "on_each_pair's_order": {"agree": 3, "disagree": 0}}, "HISS against HSE06": {"on_each_member's_sign": {"agree": 3, "disagree": 0}, "on_each_pair's_order": {"agree": 3, "disagree": 0}, "mean_difference": -0.08, "mean_absolute_difference_as_percent_of_the_mean_size": 11.9, "mean_absolute_difference_in_changes_between_members_as_percent_of_their_mean_size": 7.0}, "r²SCAN against HSE06": {"on_each_member's_sign": {"agree": 3, "disagree": 0}, "on_each_pair's_order": {"agree": 3, "disagree": 0}, "mean_difference": 0.167, "mean_absolute_difference_as_percent_of_the_mean_size": 24.9, "mean_absolute_difference_in_changes_between_members_as_percent_of_their_mean_size": 5.5}}}]}